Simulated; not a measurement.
{"formula": "BN", "space_group": "P6_3/mmc", "property": "Seebeck coefficient against doping and temperature", "of": {"carriers": "holes"}, "method": {"name": "Boltzmann equation at a constant relaxation time, on HSE06's bands with spin–orbit coupling, as our own script fitted them to its levels and r²SCAN's", "program": "The DFT code and BoltzTraP2 26.3.1", "known_error": "In our only tests with gaps over 1 eV in r²SCAN, on three oxides and TiCoSb, whose gaps reach 2.2 eV, it fell short of all 14 measured coefficients, typically by a third."}, "notes": ["BoltzTraP2 interpolated the bands from 395 k-points that symmetry leaves distinct, and misses further points near the edges by about 3 meV.", "Each mass is that of one parabolic band with as many holes and the same conductivity or Seebeck coefficient.", "The values without an axis are for grains of all orientations side by side.", "While one sign of carrier conducts, the coefficient depends on how the relaxation time changes with energy, and not on its length. The second set of values has scattering in proportion to the density of states, which in doped crystals missed measurements by more, nearly always falling short, and sometimes had the wrong sign.", "Doping only moves the Fermi level in the static crystal's bands, which is crude at 10²¹ per cm³. Phonon drag and polarons are left out, and whether the crystal can be so doped or so heated isn't calculated.", "The remaining notes are on the crystal's structure and ground state.", "The gap in r²SCAN+rVV10 is typically 20 to 30% too narrow, by our tests."], "caution": "Some of these results are doubtful; see the notes after them.", "values": {"net_doping_per_cm3": [1e+18, 1e+19, 1e+20, 1e+21], "seebeck_coefficient_microvolt_per_K": {"300 K": [735, 537, 339, 142], "600 K": [792, 594, 396, 196], "900 K": [826, 628, 429, 230]}, "seebeck_coefficient_with_scattering_by_density_of_states_microvolt_per_K": {"300 K": [734, 536, 341, 155], "600 K": [798, 600, 401, 200], "900 K": [824, 626, 427, 226]}, "seebeck_coefficient_by_axis_microvolt_per_K": {"a": {"300 K": [734, 535, 337, 140], "600 K": [791, 592, 394, 195], "900 K": [824, 626, 428, 229]}, "c": {"300 K": [748, 549, 351, 154], "600 K": [804, 606, 407, 206], "900 K": [836, 638, 440, 240]}}, "conductivity_over_relaxation_time_1e18_per_ohm_m_s": {"300 K": [0.017, 0.17, 1.7, 18], "600 K": [0.018, 0.18, 1.8, 19], "900 K": [0.019, 0.19, 1.9, 20]}, "conductivity_over_relaxation_time_by_axis_1e18_per_ohm_m_s": {"a": {"300 K": [0.023, 0.23, 2.3, 23], "600 K": [0.024, 0.24, 2.4, 24], "900 K": [0.025, 0.25, 2.5, 26]}, "c": {"300 K": [0.0062, 0.062, 0.62, 6.7], "600 K": [0.0073, 0.073, 0.73, 7.8], "900 K": [0.0082, 0.082, 0.82, 8.6]}}, "fermi_level_below_the_valence_band_top_eV": {"300 K": [-0.16, -0.1, -0.04, 0.04], "600 K": [-0.36, -0.24, -0.12, 0.02], "900 K": [-0.58, -0.4, -0.22, -0.02]}, "conductivity_mass_in_electron_masses": {"300 K": [1.6, 1.6, 1.6, 1.6], "600 K": [1.5, 1.5, 1.5, 1.5], "900 K": [1.4, 1.4, 1.4, 1.4]}, "seebeck_mass_in_electron_masses": {"300 K": [6.5, 6.5, 6.4, 5.6], "600 K": [5.1, 5.1, 5.0, 4.6], "900 K": [4.4, 4.4, 4.4, 4.1]}, "highest_power_factor_over_relaxation_time_1e10_W_per_m_K2_s": {"300 K": 36, "600 K": 73, "900 K": 110}, "doping_at_that_power_factor_per_cm3": {"300 K": 7e+20, "600 K": 1e+21, "900 K": 1e+21}, "seebeck_coefficient_at_that_power_factor_microvolt_per_K": {"300 K": 168, "600 K": 196, "900 K": 230}, "gap_of_these_bands_eV": 5.52}, "structure": {"cell": {"a": 2.501, "c": 6.525}, "sites": [["B", "2c", "1/3", "2/3", 0.25], ["N", "2d", "1/3", "2/3", 0.75]], "relaxed_in": "r²SCAN+rVV10", "starting_structure": "a measured one from the Crystallography Open Database"}, "ground_state": {"method": "r²SCAN+rVV10", "program": "dft", "energy_above_hull_meV_per_atom": 0, "magnetic_order": "none"}, "notes_on_the_results": {"notes": ["The bands are r²SCAN's, corrected by a fit to HSE06's own levels at 68 k-points. Near the edges the fit misses a point that is left out of it by about 1 meV, on average.", "The bands have a gap of 5.52 eV, against a gap of 4.76 eV in r²SCAN with spin–orbit coupling.", "Within 0.3 eV of their top, the valence bands have maxima at a point near k = (0.3, 0.3, 0) (6 valleys) and at H (2 valleys, 0.06 eV lower). Here k is in the reciprocal axes of the conventional cell. Valleys with a barrier of under 15 meV between them count as one.", "The highest power factor is sought among the dopings of 10¹⁷ to 10²¹ per cm³ that give the coefficient the carriers' own sign, and leave the Fermi level within 0.5 eV of the gap. At 600 and 900 K it is still rising at one of those limits."]}, "run_times": {"this_property": ["r²SCAN single point, 2 runs (4 atoms): 1 s (324 k-points) and 2 s (1,350 k-points) on 4 vCPUs (AMD EPYC).", "r²SCAN single point with band energies, 3 runs (4 atoms, 324 k-points): from 1 s (bands at 38 k-points) to 2 s (bands at 140 k-points) on 4 vCPUs (AMD EPYC), summing to 4 s.", "r²SCAN+SOC single point with band energies, 4 runs (4 atoms, 324 k-points): from 5 s (bands at 20 k-points) to 12 s (bands at 139 k-points) on 4 vCPUs, summing to 36 s.", "Gaussian-process model of a hybrid's correction to the bands, 3 runs: 1 to 2 s each on 4 vCPUs (AMD EPYC), summing to 5 s.", "HSE06+SOC single point with band energies, 2 runs (4 atoms, 192 k-points, light settings): 70 s (bands at 28 k-points) and 90 s (bands at 20 k-points) on 16 vCPUs.", "BoltzTraP2, band interpolation and Boltzmann transport (4 atoms, 4 bands, 395 irreducible k-points): 14 s on 4 vCPUs (AMD EPYC).", "BoltzTraP2, band interpolation and search for valleys (4 atoms, 4 bands, 395 irreducible k-points): 10 s on 4 vCPUs (AMD EPYC).", "Together these used 47 vCPU-minutes."]}}